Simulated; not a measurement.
{"formula": "Tl3AsS4", "space_group": "Pnma", "property": "an insulator's quasiparticle gap, as photoemission measures it", "method": {"name": "G₀W₀, starting from the crystal as relaxed in r²SCAN+rVV10", "program": "dft", "settings": {"start": "PBE"}, "as_run": ["G₀W₀ from PBE, by the DFT code, on the structure that r²SCAN+rVV10 relaxed in the DFT code, with the screening's full dependence on frequency and without spin–orbit coupling or phonons."], "by_quantity": ["band gap, least direct gap: G₀W₀ from PBE"], "in_general": "One step of many-body perturbation theory corrects a starting functional's band edges for screened exchange and correlation. Excitons, phonons and spin–orbit coupling, which usually lower absorption edges, are left out. Started from r²SCAN it averaged 0.1 eV above 24 simple solids' measured gaps, and started from HSE06 0.3, scattering by 0.2. From r²SCAN, shallow filled d levels left gaps too narrow, by 1.4 eV in CuCl and 0.5 in ZnO, probably partly because our basis is incomplete. The DFT code calculates the quasiparticle levels. Our own scripts extrapolate them in plane waves and k-points, interpolate the corrections onto the crystal's denser bands, and for heavy atoms may estimate spin–orbit coupling from its effect in r²SCAN.", "caveats": ["One step of GW depends on its start. From PBE it usually leaves gaps too narrow, most with shallow filled d levels, or where it more than doubles PBE's gap."]}, "notes": ["G₀W₀ from PBE, by the DFT code, on the structure that r²SCAN+rVV10 relaxed in the DFT code, with the screening's full dependence on frequency and without spin–orbit coupling or phonons."], "caution": "Some of these results are doubtful; see the notes after them.", "structure": {"cell": {"a": 8.889, "b": 10.781, "c": 9.083}, "sites": [["Tl", "4c", 0.1121, 0.25, 0.1098], ["Tl", "8d", 0.0633, 0.5485, 0.3045], ["As", "4c", 0.2187, 0.25, 0.5271], ["S", "4c", 0.1936, 0.25, 0.7674], ["S", "4c", 0.494, 0.25, 0.0674], ["S", "8d", 0.1565, 0.5854, 0.9644]], "relaxed_in": "r²SCAN+rVV10", "starting_structure": "a measured one from the Crystallography Open Database"}, "values": {"band_gap_by_G₀W₀_from_PBE_in_eV": 2.37, "least_direct_gap_by_G₀W₀_from_PBE_in_eV": 2.41, "excess_of_the_least_direct_gap_over_the_band_gap_by_G₀W₀_from_PBE_in_eV": 0.04}, "notes_on_the_results": {"notes": ["Band gap by G₀W₀: 2.37 eV, indirect, from the zone-boundary point k = (0, 0, 0.5) to a point near k = (0, 0, 0.17). At their nearest, the two edges' k-points lie 0.23 Å⁻¹ apart. The least direct gap is 2.41 eV, at a point near k = (0, 0, 0.17). Here k is in the reciprocal axes of the conventional cell.", "In PBE, G₀W₀'s two edge states lie 1.44 eV apart. With bare exact exchange in place of PBE's exchange and correlation they would lie 7.2 eV apart, so screening takes back 4.8 eV. The quasiparticles' weights Z are 0.75 at the top and 0.77 at the bottom.", "Convergence: 8 k-points, with the screening and the empty bands cut off at 100 eV, give an unconverged 2.32 eV. Extrapolating the mesh, from 4 and 8 points, changes that by −0.01 eV. Extrapolating the basis, by runs with harder PAW files and cutoffs of up to 260 eV on a coarser mesh, and by a remainder that is fitted to higher cutoffs in small cells, changes it by +0.06 eV. An edge lies between the mesh's points, where the correction is interpolated. The numerical error is about ±0.06 eV, mostly from the basis.", "Spin–orbit coupling narrows r²SCAN's gap by 0.09 eV."], "on_the_method": {"caveats": ["An edge lies between the mesh's points, where the correction is interpolated. The numerical error is about ±0.06 eV, mostly from the basis."], "uncertainty_of_the_calculation": {"band gap": "0.06 eV"}}}, "run_times": {"this_calculation": ["G₀W₀@PBE quasiparticle energies with their ground state, 3 runs (32 atoms): from 6.2 min (1 k-point, 2,331 bands, 105 eV screening cutoff) to 14 min (1 k-point, 4,393 bands, 165 eV screening cutoff) on 16 vCPUs (AMD EPYC), summing to 32 min.", "G₀W₀@PBE quasiparticle energies with their ground state, 2 runs (32 atoms): 22 min (2×2×2 k-mesh, 2,132 bands, 100 eV screening cutoff) and 23 min (1 k-point, 8,490 bands, 260 eV screening cutoff) on 60 vCPUs (AMD EPYC).", "G₀W₀@PBE quasiparticle energies with their ground state (32 atoms, 1 k-point, 2,132 bands, 100 eV screening cutoff): 9.7 min on 4 vCPUs (AMD EPYC).", "r²SCAN single point (32 atoms, 3×3×3 k-mesh): 26 s on 4 vCPUs (AMD EPYC).", "r²SCAN single point (32 atoms, 54 k-points): 10 s on 16 vCPUs (AMD EPYC).", "r²SCAN single point with band energies, 4 runs (32 atoms, 3×3×3 k-mesh): from 7 s (bands at 3 k-points) to 34 s (bands at 49 k-points) on 16 vCPUs, summing to 1.7 min.", "r²SCAN+SOC single point with band energies (32 atoms, 3×3×3 k-mesh, with a search for the band edges over many further k-points): 48 s on 16 vCPUs (AMD EPYC).", "Together these used 55 vCPU-hours."]}}